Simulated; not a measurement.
{"formula": "Cs3TaS4", "space_group": "Pnma", "property": "electronic permittivity and Born charges", "method": {"name": "HSE06 perturbation theory, with the ions held, on the structure from r²SCAN+rVV10", "program": "dft", "known_error": "In our tests of HSE06 on 19 crystals without moments, the electronic permittivity was typically 2% from the measured one, and at worst 35% too low."}, "notes": ["The indices and the reflectance, at normal incidence, hold well below the gap and above the vibrations, and the polarisability is by Clausius and Mossotti's relation. A single permittivity is a mean over directions, and the single index and the reflectance follow from the mean electronic permittivity. The principal indices are listed lowest first, and the birefringence is their spread.", "Tensors have x along a and y in the plane of a and b, and a Born tensor is that of the atom at its site's listed position, with a row for each direction of the field. An element's sites are numbered in the structure's order.", "The structure's stability wasn't tested in HSE06.", "The values leave out spin–orbit coupling.", "The remaining notes are on the crystal's structure and ground state.", "The gap in r²SCAN+rVV10 is typically 20 to 30% too narrow, by our tests."], "values": {"electronic_permittivity": 3.43, "refractive_index": 1.85, "principal_refractive_indices": [1.846, 1.85, 1.861], "birefringence": 0.015, "reflectance_below_the_gap": 0.089, "electronic_polarisability_Å3_per_formula_unit": 30.2, "electronic_permittivity_tensor": [[3.42, 0, 0], [0, 3.46, 0], [0, 0, 3.41]], "born_charges_e": [{"site": "Cs1", "mean": 1.45, "tensor": [[1.6, 0, -0.01], [0, 1.15, 0], [-0.08, 0, 1.6]]}, {"site": "Cs2", "mean": 1.26, "tensor": [[1.22, -0.17, -0.03], [-0.03, 1.39, -0.09], [-0.1, -0.11, 1.17]]}, {"site": "Ta", "mean": 2.56, "tensor": [[2.44, 0, 0.01], [0, 2.72, 0], [-0.04, 0, 2.52]]}, {"site": "S1", "mean": -1.63, "tensor": [[-2.6, 0, -0.67], [0, -0.99, 0], [-0.6, 0, -1.3]]}, {"site": "S2", "mean": -1.64, "tensor": [[-0.98, 0, 0.08], [0, -0.96, 0], [0.1, 0, -2.98]]}, {"site": "S3", "mean": -1.63, "tensor": [[-1.45, -0.74, -0.27], [-0.9, -2.35, -0.55], [-0.28, -0.59, -1.1]]}]}, "structure": {"cell": {"a": 9.91, "b": 11.494, "c": 9.93}, "sites": [["Cs", "4c", 0.1492, 0.25, 0.0872], ["Cs", "8d", 0.0461, 0.5393, 0.2915], ["Ta", "4c", 0.2222, 0.25, 0.5179], ["S", "4c", 0.0095, 0.25, 0.43], ["S", "4c", 0.2076, 0.25, 0.7461], ["S", "8d", 0.1678, 0.5861, 0.9522]], "relaxed_in": "r²SCAN+rVV10", "starting_structure": "a measured one from the Crystallography Open Database"}, "ground_state": {"method": "r²SCAN+rVV10", "program": "dft", "energy_above_hull_meV_per_atom": 0, "magnetic_order": "none"}, "run_times": {"this_property": ["HSE06 single point (32 atoms, 2 k-points): 12 s on 16 vCPUs (AMD EPYC).", "HSE06 DFPT permittivity and Born charges with their ground state (32 atoms, 2 k-points, further k-points of its own for the field's response): 2.5 min on 32 vCPUs (Intel Xeon).", "Together these used 82 vCPU-minutes."]}}